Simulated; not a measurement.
{"formula": "Y2Pd6B", "space_group": "R-3m", "property": "optical response and colour of a metal", "method": {"name": "r²SCAN", "program": "dft", "known_error": "In our tests on 21 metals, its reflectance near 633 nm missed the measured one by 4 percentage points in the median, but by 19 to 28 in copper, TiN and AuAl₂, and in an earlier test by 38 in VN."}, "notes": ["The spectrum is that of independent particles, without local fields or spin–orbit coupling. The free electrons' damping isn't calculated, but taken as 0.1 eV. The transitions between bands are smeared by 0.1 eV, and their lifetimes, which would smooth peaks and dips, are left out.", "A reflectance is a flat surface's at normal incidence, and the colour is that of its mirror reflection in daylight. They and ε are means over polarisations. The film is free-standing and has that mean ε, and the sunlight is AM1.5G. The sphere is far smaller than the wavelength, and a value for a range is a mean over photon energy. The dip is the lowest clear local minimum from 390 to 750 nm, and its place is only rough.", "The lowest plasmon is taken as the first energy at which ε₁ rises through zero with an ε₂ under 2, or under 5 if that zero is sharp. The strongest peak of energy loss can lie far higher. Over 8 eV ε₁ often grazes zero, so the plasmon can be many eV wide, and another zero could have counted. Its energy hasn't been tested against measurement."], "structure": {"cell": {"a": 5.794, "c": 15.027}, "sites": [["Y", "6c", 0, 0, 0.2534], ["Pd", "18h", 0.1646, 0.8354, 0.5791], ["B", "3a", 0, 0, 0]], "relaxed_in": "r²SCAN", "starting_structure": "a calculated one from the Alexandria database"}, "values": {"unscreened_plasma_energy_of_free_electrons_eV": 3.21, "least_unscreened_plasma_energy_over_polarisations_eV": 3.02, "polarisation_of_plasmon_and_onset": "along c", "lowest_plasmon_eV": 10.79, "interband_onset_eV": null, "reflectance_percent": {"450 nm": 49, "550 nm": 52, "633 nm": 52, "650 nm": 51}, "permittivity_at_633_nm": {"ε1": 6.5, "ε2": 22}, "dip_in_reflectance": {"wavelength_nm": 480, "reflectance_percent": 47}, "interband_ε2": {"0.5 eV": 41, "0.75 eV": 57, "1 eV": 26, "1.25 eV": 18, "1.5 eV": 17, "2 eV": 22, "3 eV": 17, "5 eV": 8.7}, "colour_CIELAB": {"L*": 77, "a*": 0, "b*": 2, "C*": 2}, "sunlight_absorbed_by_an_opaque_piece_percent": 46, "daylight_through_a_10_nm_film_percent": 23, "width_of_hyperbolic_range_eV": 0.0, "absorption_of_a_small_sphere_in_water_um2_per_um3": {"400 to 700 nm": 13, "700 to 1350 nm": 5.7}, "mean_interband_ε2_from_800_to_2500_nm": 33}, "ground_state": {"method": "r²SCAN", "program": "dft", "energy_above_hull_meV_per_atom": 0, "magnetic_order": "none"}, "notes_on_the_results": {"notes": ["The free electrons' plasma energy is 3.21 eV (3.0 across c and 3.5 along c). The plasmon is given for light polarised along c, where the crystal conducts best. That polarisation's ε₁ first rises through zero at 0.36 eV, but with an ε₂ of 59 that is too damped to count as a plasmon. The lowest zero that is sharp, or has little loss, is the plasmon at 10.79 eV.", "Up to 8 eV, the mean ε₂ of the transitions between bands has local peaks of 68 at 0.7 eV, 22 at 2.0 eV and 11 at 4.7 eV. For light polarised along c, the ε₂ of the transitions between bands is already over 1 at 0.3 eV, the lowest energy that is looked at, so no onset is given. A clear window, in which it stays under 1 just above the plasmon, is looked for only where the plasmon lies under 5 eV.", "The absorption of a small sphere of it in water has no strong, clear peak between 0.5 and 5 eV, but rises to 60 μm² per μm³ by 5 eV. The sphere's plasmon needs ε₁ near −3.5 and a small ε₂.", "From 0.68 eV to 1.50 eV, ε₁ is negative for one polarisation and positive for another, and that is the widest of several such stretches. But to count as hyperbolic it has to be larger in size than ε₂ in both, and no such range is 0.05 eV wide. Within that stretch it comes nearest at 1.36 eV, where ε is 9.2 + 20i across c and −6.1 + 13i along c."]}, "run_times": {"this_property": ["r²SCAN single point with independent-particle optics (9 atoms, 432 k-points, 151 bands, k·p interpolation between the k-points): 64 s on 4 vCPUs (AMD EPYC)."]}}